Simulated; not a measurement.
{"formula": "CaNiCuSi", "space_group": "R3m", "property": "electric field gradients and quadrupole couplings", "method": {"name": "r²SCAN", "program": "our DFT code", "known_error": "In our tests on 74 crystals, 83 quadrupole couplings of various elements lay typically 10% from the measured ones, and within 25% four times in five, though small ones can be far off."}, "notes": ["The gradients are for atoms at rest. Vzz is the tensor's principal value of largest size. A coupling is the size of eQVzz/h, for the isotope's tabulated quadrupole moment Q (Stone, IAEA, INDC(NDS)-0833, 2021).", "The gradient at Ni is less sure than the known error says. In our repeats of gradients over 0.3 × 10²¹ V/m² that passed our other checks, our DFT code's and VASP's sizes differed by over a quarter at 17 of 48 sites of Ni and 12 of 44 of Ir, against 4% of all others."], "caution": "Some of these results are doubtful; see the notes after them.", "structure": {"cell": {"a": 4.015, "c": 14.891}, "sites": [["Ca", "3a", 0, 0, 0], ["Ni", "3a", 0, 0, 0.1906], ["Cu", "3a", 0, 0, 0.8078], ["Si", "3a", 0, 0, 0.5123]], "relaxed_in": "r²SCAN", "starting_structure": "a calculated one from the Alexandria database"}, "values": {"sites": {"Ca": {"Vzz_1e21_V_per_m2": -3.41, "asymmetry": 0.0, "isotope": "43Ca", "quadrupole_coupling_size_MHz": 3.37, "highest_NQR_line_MHz": 0.722}, "Ni": {"Vzz_1e21_V_per_m2": 4.09, "asymmetry": 0.0, "isotope": "61Ni", "quadrupole_coupling_size_MHz": 16.0, "highest_NQR_line_MHz": 8.02}, "Cu": {"Vzz_1e21_V_per_m2": 7.75, "asymmetry": 0.0, "Vzz_axis": "along c", "isotope": "63Cu", "quadrupole_coupling_size_MHz": 41.2, "highest_NQR_line_MHz": 20.6}, "Si": {"Vzz_1e21_V_per_m2": 4.96, "asymmetry": 0.0}}}, "ground_state": {"method": "r²SCAN", "program": "our DFT code", "energy_above_hull_meV_per_atom": 17, "magnetic_order": "none"}, "notes_on_the_results": {"notes": ["By Löwdin's projections, Cu's d orbitals hold 9.72 electrons, and dxy + dx²−y² − (dxz + dyz)/2 − dz² is −0.06, with z along the axis of Vzz. These counts move charge from anions to cations, so they compare only between sites with like neighbours, and to about 0.03 electron. A positive imbalance makes Vzz more positive, but uneven p orbitals, which aren't counted, often outweigh it.", "At Ca, Ni and Si, a coarser mesh of k-points may change the gradient by up to a quarter, or by 0.04 × 10²¹ V/m² where it is small."]}, "run_times": {"this_property": ["Our DFT code, r²SCAN single point with electric field gradients (4 atoms, 15,680 k-points): 39 s on 16 vCPUs (AMD EPYC).", "Our DFT code, r²SCAN single point with electric field gradients (4 atoms, 5,600 k-points): 52 s on 4 vCPUs (AMD EPYC).", "Our DFT code, r²SCAN single point (4 atoms, 4,000 k-points): 33 s on 4 vCPUs (AMD EPYC).", "Together these used 16 vCPU-minutes."]}}